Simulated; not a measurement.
{"material": "amorphous Si₈₉Al₁₁ oxynitride with 35% N", "nominal_atomic_percent": {"Al": 4.14, "N": 21.82, "O": 40.52, "Si": 33.52}, "how_its_cells_were_made": "The learned potential PET-MAD-S 1.6 cooled 6 melts of about 101 atoms (starting temperature 3900 to 4400 K) at 87 to 97 K/ps, with its pressure corrected to DFT's, to 45% of their starting temperature, and then to 300 K in a few ps. VASP, in r²SCAN+rVV10 without spin, then relaxed each glass's atoms and volume at 0 K. Springs kept the hot anions from pairing. So fast a quench leaves more disorder than a real glass has, and the composition may really crystallise or unmix.", "cell": "Number 4 of 6. One cell's values scatter about the glass's.", "atoms_in_the_cell": {"Al": 4, "N": 22, "O": 41, "Si": 34}, "structure": {"method": "A learned potential's quench, last relaxed in r²SCAN+rVV10 by our DFT code.", "cubic_cell_side_angstrom": 10.843, "positions_angstrom": {"Al": [[1.57, 2.52, 3.06], [6.12, 9.56, 6.28], [0.84, 5.1, 8.43], [9.07, 9.5, 5.48]], "N": [[5.29, 1.0, 4.54], [8.21, 2.08, 5.11], [2.26, 4.31, 4.2], [0.93, 6.89, 8.07], [1.75, 4.52, 9.95], [10.27, 4.13, 0.94], [9.52, 8.59, 0.89], [0.5, 8.18, 3.08], [4.6, 10.62, 6.91], [4.26, 3.7, 2.91], [9.84, 6.26, 2.77], [0.83, 6.51, 0.82], [10.74, 1.88, 3.32], [3.15, 9.58, 3.78], [3.45, 2.4, 5.88], [7.16, 5.53, 8.73], [0.49, 6.51, 5.33], [9.11, 10.29, 9.92], [10.28, 4.12, 4.33], [9.18, 6.21, 6.83], [8.98, 7.51, 9.22], [1.34, 4.27, 6.8]], "O": [[1.68, 1.85, 7.9], [7.42, 8.39, 6.7], [0.57, 8.84, 9.85], [9.86, 4.6, 9.03], [3.17, 8.44, 6.14], [2.91, 1.41, 3.22], [1.79, 3.96, 1.79], [10.29, 8.76, 6.53], [10.58, 0.19, 7.95], [3.88, 3.25, 0.2], [6.05, 7.49, 9.58], [4.87, 10.7, 2.13], [2.5, 8.63, 1.43], [6.8, 6.2, 5.31], [5.94, 1.99, 1.26], [5.86, 4.61, 1.1], [8.9, 7.8, 4.69], [8.29, 3.71, 7.17], [1.02, 10.6, 2.33], [9.82, 10.37, 4.18], [10.77, 1.85, 5.96], [7.93, 3.62, 10.68], [2.79, 7.35, 10.06], [2.59, 9.29, 8.41], [6.11, 2.09, 6.79], [9.88, 2.07, 9.79], [7.48, 10.5, 5.52], [5.48, 8.87, 4.84], [1.83, 10.71, 6.3], [7.77, 6.22, 0.48], [3.58, 3.44, 8.32], [7.1, 10.32, 0.77], [3.25, 6.11, 1.74], [4.17, 6.75, 4.56], [8.23, 1.21, 7.91], [4.47, 5.37, 9.59], [8.09, 4.26, 2.41], [4.92, 4.46, 5.41], [9.44, 0.38, 1.63], [7.32, 0.6, 2.97], [4.99, 6.44, 7.19]], "Si": [[8.57, 5.08, 7.95], [3.96, 8.39, 4.73], [10.42, 7.18, 4.09], [1.79, 9.25, 2.76], [3.06, 9.83, 6.97], [0.92, 4.81, 0.57], [2.5, 3.05, 7.18], [9.42, 0.74, 8.93], [5.56, 6.16, 8.71], [7.44, 4.72, 0.97], [8.73, 10.12, 0.72], [0.78, 0.9, 6.97], [7.06, 0.92, 4.49], [10.43, 0.28, 2.9], [4.02, 0.26, 3.46], [9.5, 3.52, 10.37], [5.0, 3.29, 1.39], [3.42, 4.15, 9.76], [9.9, 2.44, 4.7], [1.72, 8.07, 9.03], [0.85, 4.83, 5.24], [10.49, 7.45, 1.69], [4.79, 1.32, 6.18], [2.97, 4.8, 2.65], [9.66, 4.6, 2.69], [7.72, 2.27, 6.79], [9.81, 8.69, 9.97], [2.41, 7.19, 0.77], [6.29, 0.48, 1.73], [7.6, 6.88, 9.8], [10.67, 7.21, 6.83], [5.21, 6.02, 5.62], [7.99, 7.07, 5.96], [3.85, 3.55, 4.63]]}}, "density": {"method": "The volume that VASP's r²SCAN+rVV10 gave after the learned potential's quench.", "known_error": "It was 4% from the measured density (root mean square) in 45 oxide glasses and dense films.", "g_per_cm3": 2.64}, "thermal_conductivity": {"method": "Calculated by the harmonic theory of Allen and Feldman, in r²SCAN+rVV10 without spin, by our plane-wave PAW DFT code. That relaxed the cell's atoms again at its volume, to 0.003 eV/Å, and found its force constants by perturbation theory, at 500 eV and Γ. They were interpolated to 4×4×4 wavevectors, with the long-ranged forces of the Born charges. A mode's diffusivity sums its couplings to the others by the heat flux, and we gave that sum's delta function a Gaussian's standard deviation of 1.6 meV, which is four spacings of the lower half of the modes. The modes have Bose–Einstein statistics, and the structure is frozen at every temperature. Anharmonicity, the long free paths of sound waves, any electrons' heat and a film's interfaces are left out.", "known_error": "It usually reads low, and it failed its check on films. For about 55 bulk oxide glasses at room temperature, it gave a median 0.8 of the measured value, and 0.65 to 1.1 for eight in ten. About a quarter of those were measured as diffusivities, which we multiplied by our own heat capacities. For 19 oxide and nitride films the median was 0.8 too, but that range was 0.5 to 1.6, and it predicted the changes between one laboratory's films no better than assuming none. In–Zn and In–Ga–Zn oxides read 0.45 to 0.75, and no oxide of Hf or Zr could be checked. Other temperatures are nearly unchecked, and the cold values can be much lower still, as Si₃N₄'s was at 100 K.", "at_300_k_w_per_m_k": 1.02, "along_x_y_and_z_at_300_k_w_per_m_k": [1.05, 1.0, 1.01], "by_temperature_w_per_m_k": {"100 K": 0.415, "150 K": 0.638, "200 K": 0.804, "250 K": 0.927, "300 K": 1.02, "400 K": 1.15, "500 K": 1.23, "600 K": 1.28}}, "dielectric_response": {"method": "Perturbation theory in r²SCAN+rVV10 by our DFT code, on a shifted 2×2×2 mesh, with the ions' part from the harmonic modes at Γ. One soft mode can dominate that part in a cell.", "known_error": "These weren't themselves checked against measurements. In 356 oxide cells both constants were a median 2% above those of a method in VASP, whose static constant erred by about 25% against measured oxides. That one was 1.6 to 1.8 times too high for five of nine films with much La or Zr, and only 0.4 to 0.6 of the four highest measured constants, those of Nb₂O₅, SrTa₂O₆, LaLuO₃ and a bismuth borate.", "electronic_dielectric_constant": 2.83, "static_dielectric_constant": 5.9, "mean_born_charges_e": {"Al": 2.76, "N": -2.14, "O": -1.78, "Si": 3.21}}, "run_times": ["r²SCAN+rVV10 relaxation, perturbation theory with a field and Allen–Feldman sums in our DFT code (101 atoms): 383 s on 16 vCPUs (AMD EPYC)."]}